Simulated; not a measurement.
{"formula": "ZrN", "space_group": "Fm-3m", "property": "the elastic constants, and the bulk, shear and Young's moduli", "method": {"name": "small strains, starting from the crystal as relaxed in vdW-DF-cx", "program": "VASP 6.6.1", "run_in": "vdW-DF-cx", "as_run": ["VASP strained the relaxed crystal, in vdW-DF-cx."], "in_general": "The cell is strained slightly along each independent direction, its atoms are relaxed, and the elastic constants are read from the stresses, in the ground state's own method and magnetic order. The moduli are Hill's means for a dense polycrystal at 0 K. They say how a perfect crystal gives at first, and nothing of when it yields or breaks. Our DFT code, VASP or ABINIT gives the forces and stresses, and our own scripts fit the constants to them. Outside our DFT code they also relax the atoms, and they correct VASP's stress for its cutoff."}, "notes": ["VASP strained the relaxed crystal, in vdW-DF-cx."], "values": {"bulk_modulus_in_GPa": 267, "shear_modulus_in_GPa": 157, "Young's_modulus_in_GPa": 395}, "structure": {"cell": {"a": 4.563}, "sites": [["Zr", "4a", 0, 0, 0], ["N", "4b", 0.5, 0.5, 0.5]], "relaxed_in": "vdW-DF-cx", "starting_structure": "a measured one from the Crystallography Open Database"}, "notes_on_the_results": {"notes": ["Elastic constants in GPa (atoms relaxed under strains of about 2%): C₁₁ = 583, C₁₂ = 110, C₄₄ = 119.", "A polycrystal, by Hill's mean: bulk modulus 267 GPa, shear modulus 157 GPa, Young's modulus 395 GPa, Poisson's ratio 0.25."]}, "run_times": {"this_calculation": ["The learned potential PET-OMat, finite-difference Hessian to precondition DFT's relaxation, 2 runs (2 atoms): 1 s each on 4 vCPUs (Intel Xeon).", "VASP, vdW-DF-cx relaxation in a fixed cell for the elastic constants, 2 runs (2 atoms, 25×25×25 k-mesh, 1 step): 94 s to 1.8 min each on 16 vCPUs.", "Together these used 55 vCPU-minutes."]}}